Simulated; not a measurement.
{"formula": "Ba6As3O2", "space_group": "I4/mmm", "property": "plasma frequency and Fermi velocity", "method": {"name": "r²SCAN+rVV10", "program": "The DFT code and BoltzTraP2 26.3.1", "known_error": "In our tests on 28 metals, its plasma frequencies missed the measured ones by 13% in the median and were mostly too high, most of all in the magnets Fe and FeSn, at 1.7 and 2.6 times the measured."}, "notes": ["BoltzTraP2 interpolated the bands from 157 irreducible k-points. The sums over the Fermi surface are at 300 K, without spin–orbit coupling. The plasma frequency is Drude's, unscreened. All electrons are taken to have one mean free path λ, which isn't calculated. Correlations that make electrons heavier are left out."], "structure": {"cell": {"a": 5.171, "c": 26.309}, "sites": [["Ba", "4e", 0, 0, 0.3008], ["Ba", "8g", 0, 0.5, 0.0835], ["As", "2a", 0, 0, 0], ["As", "4e", 0, 0, 0.1718], ["O", "4e", 0, 0, 0.3956]], "relaxed_in": "r²SCAN+rVV10", "starting_structure": "a calculated one from the Alexandria database"}, "values": {"plasma_frequency_eV": 1.47, "rms_fermi_velocity_1e5_m_per_s": 2.24, "resistivity_times_mean_free_path_1e-16_ohm_m2": 57.9, "lowest_plasma_frequency_eV": 0.51, "highest_plasma_frequency_eV": 1.76, "resistivity_times_mean_free_path_along_best_axis_1e-16_ohm_m2": 40.9, "resistivity_times_mean_free_path_along_worst_axis_1e-16_ohm_m2": 337}, "ground_state": {"method": "r²SCAN+rVV10", "program": "dft", "energy_above_hull_meV_per_atom": 59, "magnetic_order": "none"}, "notes_on_the_results": {"notes": ["The plasma frequency is 1.76 eV in the ab plane and 0.51 along c, with a root mean square of 1.47. On their own k-mesh, these sums have 0.52 states per eV and atom at the Fermi level.", "The resistivity times λ is 40.9 × 10⁻¹⁶ Ω m² in the ab plane and 337 along c, with a harmonic mean of 57.9."]}, "run_times": {"this_property": ["r²SCAN+rVV10 single point with band energies, 5 runs (11 atoms, 128 k-points): from 8 s (bands at 30 k-points) to 38 s (bands at 320 k-points) on 16 vCPUs (AMD EPYC), summing to 1.9 min.", "BoltzTraP2, band interpolation and Boltzmann transport, 3 runs (11 atoms, 6 bands): from 3 s (30 irreducible k-points) to 3 s (157 irreducible k-points) on 4 vCPUs (AMD EPYC), summing to 9 s.", "Together these used 30 vCPU-minutes."]}}